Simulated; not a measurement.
{"formula": "Hg2P2O7·2H2O", "space_group": "P-1", "property": "spin–orbit splittings at the band edges", "method": {"name": "r²SCAN with spin–orbit coupling", "program": "dft", "known_error": "In our tests on 11 semiconductors with no atom heavier than tellurium, r²SCAN's split-off energies were typically 5% under the measured ones (in Carrier and Wei, arXiv:cond-mat/0403409), while its gaps are usually too narrow, and its spin splittings have had only one test against measurement (Sakano et al., arXiv:1205.3005)."}, "notes": ["The bands, and so the gap, were made self-consistent with spin–orbit coupling, with no atom moved.", "The crystal has an inversion, which with time reversal keeps every level twofold, so no band's spins are split.", "Coordinates of k are in the reciprocal axes of the conventional cell.", "The remaining notes are on the crystal's structure and ground state.", "The gap in r²SCAN is typically 20 to 30% too narrow, by our tests."], "structure": {"cell": {"a": 6.949, "b": 7.444, "c": 7.968, "alpha": 84.65, "beta": 75.13, "gamma": 72.69}, "sites": [["Hg", "2i", 0.1938, 0.2275, 0.0246], ["Hg", "2i", 0.2571, 0.6398, 0.255], ["H", "2i", 0.1737, 0.279, 0.5143], ["H", "2i", 0.189, 0.1088, 0.6444], ["H", "2i", 0.2051, 0.0384, 0.3721], ["H", "2i", 0.4246, 0.9646, 0.2493], ["P", "2i", 0.2244, 0.5351, 0.6875], ["P", "2i", 0.3306, 0.7965, 0.86], ["O", "2i", 0.0072, 0.4321, 0.2269], ["O", "2i", 0.1171, 0.1725, 0.555], ["O", "2i", 0.1622, 0.7646, 0.018], ["O", "2i", 0.2718, 0.4866, 0.4975], ["O", "2i", 0.2746, 0.7331, 0.694], ["O", "2i", 0.2783, 0.9738, 0.2605], ["O", "2i", 0.3109, 0.0068, 0.8211], ["O", "2i", 0.3613, 0.3874, 0.7841], ["O", "2i", 0.4526, 0.315, 0.1316]], "relaxed_in": "r²SCAN", "starting_structure": "a measured one from the Crystallography Open Database"}, "values": {"r²SCAN_gap_without_the_coupling_eV": 2.58, "r²SCAN_gap_with_the_coupling_eV": 2.55, "valence_top_at": "near k = (0.54, 0.29, 0.08)", "conduction_bottom_at": "Γ", "valence_spin_splitting_meV": 0, "valence_spin_splitting_coefficient_α_eV_Å": 0, "conduction_spin_splitting_meV": 0, "conduction_spin_splitting_coefficient_α_eV_Å": 0}, "ground_state": {"method": "r²SCAN", "program": "dft", "energy_above_hull_meV_per_atom": 5, "magnetic_order": "none"}, "notes_on_the_results": {"notes": ["Without the coupling, neither edge is a threefold level that lies clear of the other bands, so no split-off energy is given."]}, "run_times": {"this_property": ["r²SCAN+SOC single point with band energies (34 atoms, 36 k-points, with a search for the band edges over many further k-points): 34 s on 16 vCPUs (AMD EPYC)."]}}